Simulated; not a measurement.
{"formula": "Y2SiO5", "space_group": "Pnma", "property": "Seebeck coefficient against doping and temperature", "of": {"carriers": "electrons"}, "method": {"name": "Boltzmann equation at a constant relaxation time, on r²SCAN's bands with spin–orbit coupling", "program": "The DFT code and BoltzTraP2 26.3.1", "known_error": "In our only tests with gaps over 1 eV in r²SCAN, on three oxides and TiCoSb, whose gaps reach 2.2 eV, it fell short of all 14 measured coefficients, typically by a third. Our checks add no k-points between the lines that a note describes, so a value can occasionally be off by several times what they show, above all where many bands cross near an edge, as in a supercell."}, "notes": ["Each mass is that of one parabolic band with as many electrons and the same conductivity or Seebeck coefficient.", "The values without an axis are for grains of all orientations side by side.", "While one sign of carrier conducts, the coefficient depends on how the relaxation time changes with energy, and not on its length. The second set of values has scattering in proportion to the density of states, which in doped crystals missed measurements by more, nearly always falling short, and sometimes had the wrong sign.", "Doping only moves the Fermi level in the static crystal's bands, which is crude at 10²¹ per cm³. Phonon drag and polarons are left out, and whether the crystal can be so doped or so heated isn't calculated.", "The remaining notes are on the crystal's structure and ground state.", "The gap in r²SCAN is typically 20 to 30% too narrow, by our tests."], "caution": "Some of these results are doubtful; see the notes after them.", "values": {"net_doping_per_cm3": [1e+18, 1e+19, 1e+20, 1e+21], "seebeck_coefficient_microvolt_per_K": {"300 K": [-461, -275, -159, -112], "600 K": [-690, -493, -308, -159], "900 K": [-769, -571, -376, -193]}, "seebeck_coefficient_with_scattering_by_density_of_states_microvolt_per_K": {"300 K": [-383, -193, -41, 90], "600 K": [-549, -352, -162, 5], "900 K": [-634, -436, -240, -58]}, "seebeck_coefficient_by_axis_microvolt_per_K": {"a": {"300 K": [-445, -257, -130, -81], "600 K": [-656, -459, -275, -136], "900 K": [-748, -550, -356, -181]}, "b": {"300 K": [-484, -300, -199, -137], "600 K": [-726, -530, -342, -178], "900 K": [-791, -593, -396, -207]}, "c": {"300 K": [-452, -264, -136, -85], "600 K": [-661, -464, -279, -136], "900 K": [-744, -546, -350, -171]}}, "conductivity_over_relaxation_time_1e18_per_ohm_m_s": {"300 K": [0.036, 0.34, 2.3, 10], "600 K": [0.012, 0.12, 1.1, 7.8], "900 K": [0.0075, 0.075, 0.73, 6.1]}, "conductivity_over_relaxation_time_by_axis_1e18_per_ohm_m_s": {"a": {"300 K": [0.031, 0.29, 1.7, 5.7], "600 K": [0.0082, 0.081, 0.72, 4.2], "900 K": [0.0044, 0.044, 0.42, 3.3]}, "b": {"300 K": [0.037, 0.35, 2.6, 16], "600 K": [0.017, 0.17, 1.6, 13], "900 K": [0.012, 0.12, 1.2, 10]}, "c": {"300 K": [0.041, 0.39, 2.5, 8.4], "600 K": [0.012, 0.12, 1.0, 6.3], "900 K": [0.0063, 0.063, 0.61, 4.7]}}, "fermi_level_above_the_conduction_band_bottom_eV": {"300 K": [-0.07, 0.0, 0.07, 0.15], "600 K": [-0.26, -0.14, -0.02, 0.11], "900 K": [-0.49, -0.31, -0.13, 0.06]}, "conductivity_mass_in_electron_masses": {"300 K": [0.77, 0.82, 1.2, 2.8], "600 K": [2.3, 2.3, 2.5, 3.6], "900 K": [3.7, 3.8, 3.9, 4.6]}, "seebeck_mass_in_electron_masses": {"300 K": [0.78, 0.83, 1.4, 4.1], "600 K": [2.3, 2.3, 2.5, 3.3], "900 K": [2.8, 2.8, 2.9, 3.0]}, "highest_power_factor_over_relaxation_time_1e10_W_per_m_K2_s": {"300 K": 13, "600 K": 20, "900 K": 23}, "doping_at_that_power_factor_per_cm3": {"300 K": 1e+21, "600 K": 1e+21, "900 K": 1e+21}, "seebeck_coefficient_at_that_power_factor_microvolt_per_K": {"300 K": -112, "600 K": -162, "900 K": -193}, "gap_of_these_bands_eV": 5.0}, "structure": {"cell": {"a": 10.12, "b": 3.651, "c": 10.704}, "sites": [["Y", "4c", 0.0999, 0.25, 0.214], ["Y", "4c", 0.1395, 0.25, 0.5527], ["Si", "4c", 0.1827, 0.25, 0.8719], ["O", "4c", 0.0249, 0.25, 0.8436], ["O", "4c", 0.2228, 0.25, 0.0247], ["O", "4c", 0.2662, 0.25, 0.7342], ["O", "4c", 0.2772, 0.25, 0.3744], ["O", "4c", 0.4902, 0.25, 0.1055]], "relaxed_in": "r²SCAN", "starting_structure": "a calculated one from the Alexandria database"}, "ground_state": {"method": "r²SCAN", "program": "dft", "energy_above_hull_meV_per_atom": 80, "magnetic_order": "none"}, "notes_on_the_results": {"notes": ["The bands have a gap of 5.00 eV, against a gap of 5.00 eV without spin–orbit coupling.", "Within 0.3 eV of their bottom, the conduction bands have minima at Γ (one valley), at a point near k = (0, 0.33, 0.03) (2 valleys, 0.13 eV higher), at a point near k = (0, 0.33, 0.5) (2 valleys, 0.17 eV higher) and at Γ (one valley, 0.26 eV higher). Here k is in the reciprocal axes of the conventional cell. Valleys with a barrier of under 15 meV between them count as one. Where two bands cross, the interpolation can make the crossing look like a valley.", "The sums count the calculated bands' states within 1.2 eV of the band edges, with BoltzTraP2's limit on the Fermi function's argument (fd._FD_XMAX) set to 60. For the second set, our script finds the mean squared velocity at each energy in bins of 0.005 meV, on up to eight randomly shifted k-meshes.", "BoltzTraP2 interpolated the bands from 603 k-points that symmetry leaves distinct, and misses further points near the edges by about 1 meV. The crystal's lattice planes lie up to 10.7 Å apart, so each k-point near a band edge was put on a line of 16 across the zone, at right angles to those planes. As a check, the sums were repeated with lines of half as many, and with a Fourier series that is smoother from one line to the next, each time with other random shifts. That changes the given tables of Seebeck coefficients and conductivities by 2% or less, with a coefficient's size taken as at least 86 μV/K and at most 500.", "The highest power factor is sought among the dopings of 10¹⁷ to 10²¹ per cm³ that give the coefficient the carriers' own sign, and leave the Fermi level within 0.5 eV of the gap. At 300 and 900 K it is still rising at one of those limits.", "The remaining notes are on the crystal's structure and ground state.", "The crystal lies 80 meV per atom above another structure of this formula, a measured one (COD 1542007) in space group C2/c."]}, "run_times": {"this_property": ["r²SCAN+SOC single point with band energies, 3 runs (32 atoms, 32 k-points): from 48 s (bands at 28 k-points) to 76 s (bands at 107 k-points) on 16 vCPUs, summing to 3.0 min.", "r²SCAN+SOC single point with band energies, 3 runs (32 atoms, 32 k-points): from 2.3 min to 4.5 min (both of those: bands at 154 k-points) on 16 vCPUs (Intel Xeon), summing to 9.5 min.", "BoltzTraP2, band interpolation and Boltzmann transport, 3 runs (32 atoms, 21 bands): from 18 s (326 irreducible k-points) to 33 s (603 irreducible k-points) on 4 vCPUs (AMD EPYC), summing to 78 s.", "BoltzTraP2, band interpolation and search for valleys (32 atoms, 21 bands, 148 irreducible k-points): 3 s on 4 vCPUs (AMD EPYC).", "Together these used 3.4 vCPU-hours."]}}